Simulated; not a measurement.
{"formula": "DyMn2", "space_group": "Cmcm", "property": "magnetic ground state among collinear orders", "method": {"name": "r²SCAN", "program": "our DFT code", "known_error": "On metals of V to Ni other than oxides and halides in our tests, it told rightly whether a magnet has a net moment or is an antiferromagnet in 82 of 96, made strong magnets' net moments 14% too large on average, and gave moments to 13 of 22 that have no magnetic order. Its competing phases and elements may have used any of our builds. Put on one zero, their energies agreed within 0.13 meV per atom in nine of ten, but about one magnetic run in fifty ended in another state."}, "notes": ["The moments are spins alone, and a site's is that within a sphere whose radius is about 0.4 of its atom's shortest bond.", "A label such as Mn1 counts that element's sites, in the structure's order.", "The polarisation is averaged over about 0.1 eV.", "Moments that are too large can reverse the polarisation's sign, as they do in iron.", "Dy is calculated as trivalent, with its 4f electrons held in the core, so their moment and levels are left out. Its PAW file is pslibrary's, regenerated with an added f projector that was set by agreement with VASP.", "In our tests r²SCAN made most magnetic metals' net moments too large, a few by over half. A weak moment can be several times too large, and even a large one may not be real.", "r²SCAN's large moments on Mn made several metals' volumes over 5% too large in our tests."], "caution": "Some of these results are doubtful; see the notes after them.", "structure": {"cell": {"a": 5.534, "b": 9.407, "c": 8.945}, "sites": [["Dy", "8f", 0, 0.3299, 0.0633], ["Mn", "4a", 0, 0, 0], ["Mn", "4c", 0, 0.8177, 0.25], ["Mn", "8g", 0.2479, 0.0709, 0.25]], "relaxed_in": "r²SCAN", "starting_structure": "a calculated one from the Materials Project"}, "values": {"magnetic_order_without_4f_moments": "ferrimagnetic", "kind_of_order_is_decided_in_this_method": true, "net_moment_without_4f_moments_μB_per_formula_unit": 0.03, "magnetisation_without_4f_moments_T": 0.005, "site_moments_without_4f_moments_μB": {"Mn1": -3.71, "Mn2": -3.73, "Mn3": 3.72}, "spin_polarisation_at_fermi_level_percent_without_4f_moments": 15, "list_of_orders": [{"order": "the ground state's order (spins opposed in 2/3 of the Mn–Mn pairs at 2.74 Å and 2/3 at 4.75 Å)", "energy_meV_per_magnetic_atom": -276}, {"order": "spins opposed in 2/3 of the Mn–Mn pairs at 2.74 Å and 5/12 at 4.75 Å", "energy_meV_per_magnetic_atom": -263}, {"order": "spins opposed in 2/3 of the Mn–Mn pairs at 2.74 Å and 1/3 at 4.75 Å", "energy_meV_per_magnetic_atom": -249}, {"order": "spins opposed in 7/12 of the Mn–Mn pairs at 2.74 Å and half at 4.75 Å", "energy_meV_per_magnetic_atom": -231}, {"order": "parallel spins on Mn with Dy opposed", "energy_meV_per_magnetic_atom": 0}]}, "ground_state": {"method": "r²SCAN", "program": "our DFT code", "energy_above_hull_meV_per_atom": 12}, "notes_on_the_results": {"notes": ["By their coarse meshes of k-points, the list's energies can be several meV off.", "The crystal's relaxation began in space group P6_3/mmc with 12 atoms in the primitive cell, and didn't keep that symmetry.", "The crystal lies 12 meV per atom above another structure of this formula, one from the Materials Project in space group Fd-3m.", "Its opposed Mn moments are equal, as in an antiferromagnet, and it counts as ferrimagnetic only because no symmetry relates their sites. Spins are opposed in all of the Mn1–Mn3 pairs at 2.71 Å and in all of the Mn2–Mn3 pairs at 2.71 Å.", "This is the lowest state found from 34 collinear starts. The list's distances and energies, per Mn, are from rougher runs with fewer k-points, on one structure from earlier in the search, far from the final one. With the two compared states relaxed and with the full k-points, this state lies 261 meV per Mn below parallel spins. The list leaves out further states, from −194 up.", "By our own fit to the orders' energies, the Mn–Mn pairs at 2.74 Å favour opposed spins, yet this order has 1/3 of them parallel. So a non-collinear order, which this search leaves out, may be lower."]}}